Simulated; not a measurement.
{"material": "amorphous SiO₂/largely crystalline HfO₂ with an oxide layer of Tl", "family": "dipole layers between amorphous silica and largely crystalline hafnia", "design": {"dopant": "Tl", "codopant": null, "share": 50}, "added_cations_1e14_per_cm2": {"Tl": 7.26}, "method": "Learned potentials made this structure. NEP89 quenched the two films, and PET-MAD relaxed them, and then, with every mass set to 25 u, melted the middle of the stack at 5000 K, held it at 3200 K for 4.5 ps, cooled it to 1400 K in 9 ps and then to 100 K, and relaxed it. r²SCAN at 500 eV (PAW, Γ point, dipole correction) then relaxed it for up to 12 steps, towards 0.12 eV/Å. Atoms tagged 0 stayed where the potentials put them, and those tagged 2 moved as one body. The undoped stacks' and crystalline oxides' values were calculated beforehand in the DFT code, with the same PAW files. A threshold shift is the vacuum step of a blank, which is the same stack with a layer of HfO₂, less this stack's.", "check_against_measurements": "This method missed its check: for six elements, differences between mean shifts were 0.32 V off, where 0.25 was allowed and predicting no change gives 0.44. That supports a large change's direction, and not its size. The other quantities are unchecked. No measured shift was compared for Tl.", "limits": "There is no silicon channel, gate metal or fixed charge, and the layer was put at the interface by hand. The potentials have no explicit long-range electrostatics. PET-MAD's energies favour large dipoles more than r²SCAN's do, so it probably exaggerates differences between layers. The slab's free faces can set its gap. The melt's height is fixed by an assumed volume for each oxide, which the added thickness mostly repeats.", "note": "This is one small glass. Its step scatters from glass to glass by 0.6 to 1.2 V, depending on the layer, so only the mean of many is a prediction. A state's shares are as the DFT code divides it among the atoms, and another division would give other shares.", "zero_of_the_shifts": "The blank only adds HfO₂ to HfO₂, which should shift nothing, yet its vacuum step lies 0.26 ± 0.05 V from that of the stack with no layer, for an unknown cause. So the zero of these shifts is unsure by about that much, and those from the blank were mostly more negative than the measured ones.", "threshold_shift_of_all_cells_V": {"mean": -1.111, "standard_error": 0.082, "cells": 122, "mean_from_the_stack_with_no_layer": -0.859}, "r2SCAN": {"vacuum_step_hafnia_less_silica_eV": 0.377, "slab_gap_eV": 3.162, "highest_filled_state_shares": {"Si": 0.0, "O": 0.62, "Hf": 0.04, "Tl": 0.34}, "lowest_empty_state_shares": {"Si": 0.09, "O": 0.43, "Hf": 0.0, "Tl": 0.47}, "threshold_shift_V": -0.998, "largest_force_left_eV_per_angstrom": 1.097, "dopants": {"Tl": {"effective_coordination_number": 3.98, "oxygen_bond_angstrom": 2.652, "share_of_its_oxygens_on_Si": 0.59, "share_of_its_oxygens_on_Hf": 0.59}}, "Si_O_Si_bridges": 44, "oxygens_on_one_Si": 9, "O_O_bonds": 0}, "structure_from_the_learned_potentials": {"cell_angstrom": [10.5, 10.5, 30.0], "elements": "Si O O Si Si O O O O Si O O O Si O Si O Si O O O O Si O Si Si Si Si O O Si O O O Si Si Si Si O O O O Si O O O Si O O O O O O O O Si O O O O O O O O O Si O Si O Si O Si O O O Hf O O Hf O Hf Hf Hf O O Hf Hf O Hf O O O Hf O Hf O O O O O Hf Hf O O Hf O Hf O O O O O O Hf Hf O O Hf O O O O O Hf O Hf O O O Hf O Hf O O O Hf Hf O O Hf O O O O Tl O Tl O O Tl Tl Tl Tl O Tl Tl", "tags": "011110101110101011011100011100110011010010000101001111111101111000100001212211212121211222211211112122212211112111122122121122222212211212112121111111111111", "positions_angstrom": [[6.169, 8.598, 8.845], [0.837, 10.449, 11.533], [9.538, 3.138, 9.979], [9.782, 10.039, 11.339], [9.271, 5.324, 13.482], [3.147, 6.063, 7.085], [3.411, 5.355, 11.062], [7.966, 6.501, 6.342], [5.537, 8.155, 10.28], [10.266, 4.944, 17.898], [0.373, 5.127, 13.646], [3.481, 0.656, 8.505], [10.49, 5.523, 16.404], [1.668, 5.991, 7.776], [6.689, 6.647, 14.974], [1.436, 3.488, 6.476], [7.863, 9.109, 14.867], [1.227, 1.215, 12.499], [7.749, 8.847, 9.036], [5.398, 4.586, 13.872], [4.942, 1.248, 10.533], [1.524, 6.905, 11.994], [9.06, 3.06, 6.822], [9.16, 4.525, 7.466], [2.323, 1.757, 8.693], [10.284, 3.815, 11.257], [6.588, 5.006, 14.867], [1.984, 5.954, 10.753], [2.502, 4.258, 5.463], [5.231, 5.897, 5.685], [8.641, 7.718, 9.832], [3.066, 5.445, 13.547], [0.892, 1.212, 9.214], [1.892, 6.64, 9.255], [6.282, 7.288, 11.465], [1.609, 6.228, 13.506], [6.396, 6.218, 6.829], [7.553, 7.746, 14.104], [6.425, 4.864, 7.766], [9.197, 1.808, 7.855], [9.074, 4.58, 12.022], [5.918, 7.503, 7.685], [6.14, 3.351, 7.19], [2.119, 2.193, 7.14], [5.834, 2.175, 8.259], [2.893, 2.734, 9.858], [3.899, 4.96, 6.113], [6.642, 8.182, 12.775], [10.445, 3.09, 5.882], [4.702, 3.563, 6.44], [1.369, 7.285, 14.653], [2.82, 1.446, 12.218], [0.857, 4.801, 10.654], [0.429, 2.569, 12.046], [5.527, 5.999, 11.936], [3.771, 2.243, 11.169], [4.513, 3.394, 11.979], [9.153, 0.517, 10.147], [7.493, 2.953, 6.307], [8.161, 4.521, 14.383], [7.704, 6.847, 10.784], [9.776, 8.554, 10.611], [0.778, 0.867, 13.982], [9.209, 6.753, 8.673], [0.376, 6.528, 6.855], [5.028, 0.92, 8.924], [9.001, 10.276, 12.693], [9.854, 1.72, 9.338], [5.696, 10.062, 8.424], [9.309, 6.097, 7.225], [1.32, 4.409, 7.836], [4.339, 4.992, 12.51], [7.466, 10.131, 22.719], [10.488, 9.366, 15.697], [2.213, 2.396, 24.485], [5.717, 3.767, 23.009], [6.501, 4.122, 16.198], [0.68, 6.0, 18.782], [3.968, 6.351, 24.112], [4.293, 7.028, 18.683], [2.216, 3.766, 23.012], [9.393, 0.186, 14.732], [9.216, 9.017, 23.012], [5.209, 8.897, 20.866], [5.719, 5.206, 24.536], [7.454, 1.187, 19.589], [0.509, 2.738, 20.162], [7.465, 7.605, 22.528], [0.468, 6.352, 24.112], [0.464, 7.604, 22.528], [9.216, 7.647, 24.485], [2.56, 6.755, 20.512], [2.532, 8.11, 18.939], [5.718, 10.456, 24.535], [0.214, 7.603, 16.626], [2.182, 7.693, 17.044], [0.596, 8.96, 18.757], [9.293, 6.442, 20.547], [2.214, 7.646, 24.487], [7.401, 9.702, 19.148], [2.216, 9.016, 23.013], [7.468, 6.352, 24.111], [3.961, 7.604, 22.529], [7.204, 1.439, 17.634], [0.467, 1.103, 24.11], [0.466, 10.13, 22.722], [0.445, 10.153, 20.306], [8.701, 4.783, 18.272], [2.217, 9.257, 20.924], [0.459, 3.477, 18.271], [0.463, 2.354, 22.526], [8.993, 7.673, 17.605], [7.587, 1.47, 14.732], [7.762, 4.966, 20.141], [8.438, 8.022, 19.435], [9.216, 10.455, 24.535], [3.96, 2.354, 22.526], [3.952, 0.02, 20.479], [0.468, 4.881, 22.722], [2.217, 10.455, 24.536], [3.604, 9.79, 18.703], [5.714, 2.397, 24.481], [1.812, 4.119, 20.868], [0.762, 5.942, 20.813], [2.219, 5.204, 24.537], [3.967, 1.103, 24.11], [9.214, 2.397, 24.481], [3.967, 4.88, 22.722], [5.714, 7.647, 24.483], [9.217, 3.768, 23.01], [5.507, 1.144, 20.203], [7.467, 1.104, 24.108], [3.966, 10.13, 22.722], [9.598, 1.202, 19.922], [5.691, 4.98, 20.894], [5.716, 9.018, 23.011], [4.896, 6.834, 20.533], [7.462, 2.356, 22.525], [6.838, 6.827, 19.639], [7.918, 2.61, 16.318], [9.218, 5.206, 24.535], [7.13, 3.17, 19.639], [7.468, 4.883, 22.72], [9.722, 1.763, 16.056], [10.398, 9.484, 7.732], [9.368, 9.12, 20.944], [3.359, 5.524, 16.601], [9.467, 3.912, 20.909], [1.872, 1.223, 20.154], [1.543, 1.969, 16.536], [5.81, 8.998, 17.409], [4.69, 3.363, 19.166], [2.526, 9.383, 15.052], [8.861, 6.896, 13.558], [7.171, 2.538, 12.307], [5.75, 0.017, 14.178]]}, "structure_after_r2SCAN": {"cell_angstrom": [10.5, 10.5, 30.0], "elements": "Si O O Si Si O O O O Si O O O Si O Si O Si O O O O Si O Si Si Si Si O O Si O O O Si Si Si Si O O O O Si O O O Si O O O O O O O O Si O O O O O O O O O Si O Si O Si O Si O O O Hf O O Hf O Hf Hf Hf O O Hf Hf O Hf O O O Hf O Hf O O O O O Hf Hf O O Hf O Hf O O O O O O Hf Hf O O Hf O O O O O Hf O Hf O O O Hf O Hf O O O Hf Hf O O Hf O O O O Tl O Tl O O Tl Tl Tl Tl O Tl Tl", "tags": "011110101110101011011100011100110011010010000101001111111101111000100001212211212121211222211211112122212211112111122122121122222212211212112121111111111111", "positions_angstrom": [[6.169, 8.598, 8.845], [0.826, 10.465, 11.569], [9.69, 3.199, 9.878], [9.724, 10.086, 11.405], [9.33, 5.445, 13.242], [3.147, 6.063, 7.085], [3.647, 5.48, 10.996], [7.966, 6.501, 6.342], [5.537, 8.172, 10.301], [10.917, 4.589, 17.597], [0.411, 5.168, 13.509], [3.481, 0.656, 8.505], [11.303, 5.275, 16.202], [1.668, 5.991, 7.776], [6.869, 6.615, 14.912], [1.436, 3.488, 6.476], [8.067, 9.07, 14.957], [1.22, 1.278, 12.508], [7.749, 8.847, 9.036], [5.445, 4.588, 13.929], [4.931, 1.226, 10.533], [1.633, 6.9, 11.886], [9.06, 3.06, 6.822], [9.16, 4.525, 7.466], [2.323, 1.757, 8.693], [10.386, 3.846, 11.179], [6.778, 4.953, 14.792], [2.162, 5.899, 10.712], [2.502, 4.258, 5.463], [5.231, 5.897, 5.685], [8.674, 7.754, 9.808], [3.123, 5.438, 13.47], [0.892, 1.212, 9.214], [1.892, 6.64, 9.255], [6.346, 7.377, 11.512], [1.668, 6.216, 13.405], [6.396, 6.218, 6.829], [7.664, 7.802, 14.068], [6.425, 4.864, 7.766], [9.197, 1.808, 7.855], [9.209, 4.787, 11.747], [5.918, 7.503, 7.685], [6.14, 3.351, 7.19], [2.119, 2.193, 7.14], [5.834, 2.175, 8.259], [2.955, 2.746, 9.817], [3.899, 4.96, 6.113], [6.709, 8.309, 12.806], [10.445, 3.09, 5.882], [4.702, 3.563, 6.44], [1.403, 7.333, 14.482], [2.795, 1.521, 12.173], [1.172, 4.636, 10.707], [0.34, 2.571, 12.07], [5.665, 6.078, 12.083], [3.815, 2.28, 11.155], [4.549, 3.424, 11.971], [9.135, 0.631, 10.27], [7.493, 2.953, 6.307], [8.238, 4.583, 14.067], [7.73, 6.914, 10.792], [9.757, 8.62, 10.656], [0.837, 0.899, 13.995], [9.209, 6.753, 8.673], [0.376, 6.528, 6.855], [5.028, 0.92, 8.924], [9.062, 10.326, 12.807], [9.854, 1.72, 9.338], [5.696, 10.062, 8.424], [9.309, 6.097, 7.225], [1.32, 4.409, 7.836], [4.483, 5.014, 12.519], [7.945, 9.604, 22.466], [10.81, 9.333, 15.789], [2.691, 1.869, 24.232], [6.195, 3.24, 22.756], [6.829, 4.016, 16.101], [1.132, 5.645, 18.636], [4.447, 5.824, 23.859], [4.742, 6.44, 18.512], [2.695, 3.239, 22.759], [9.555, 0.158, 14.9], [9.694, 8.49, 22.759], [5.662, 8.333, 20.604], [6.198, 4.678, 24.283], [7.877, 0.602, 19.235], [0.989, 2.252, 19.883], [7.943, 7.078, 22.275], [0.947, 5.825, 23.859], [0.942, 7.077, 22.275], [9.695, 7.12, 24.232], [3.062, 6.273, 20.333], [3.076, 7.633, 18.674], [6.197, 9.929, 24.282], [0.654, 7.503, 16.502], [2.708, 7.4, 16.752], [1.114, 8.516, 18.455], [9.703, 5.838, 20.368], [2.692, 7.119, 24.234], [7.881, 9.174, 19.089], [2.694, 8.489, 22.76], [7.947, 5.825, 23.858], [4.44, 7.077, 22.276], [7.451, 0.84, 17.331], [0.945, 0.576, 23.857], [0.945, 9.603, 22.469], [0.916, 9.663, 20.021], [9.331, 4.267, 17.737], [2.692, 8.774, 20.657], [1.136, 3.177, 18.091], [0.941, 1.827, 22.273], [9.432, 7.211, 17.479], [8.033, 1.613, 14.848], [8.187, 4.407, 19.979], [8.867, 7.454, 19.309], [9.695, 9.928, 24.282], [4.438, 1.827, 22.273], [4.408, -0.444, 20.256], [0.947, 4.354, 22.469], [2.696, 9.928, 24.283], [4.115, 9.328, 18.481], [6.192, 1.87, 24.228], [2.272, 3.636, 20.639], [1.269, 5.48, 20.619], [2.698, 4.677, 24.284], [4.445, 0.576, 23.857], [9.692, 1.87, 24.228], [4.445, 4.353, 22.469], [6.193, 7.12, 24.23], [9.695, 3.241, 22.757], [5.973, 0.718, 19.954], [7.946, 0.576, 23.855], [4.444, 9.603, 22.469], [10.081, 0.694, 19.576], [6.196, 4.276, 20.635], [6.194, 8.491, 22.758], [5.313, 6.271, 20.355], [7.94, 1.829, 22.272], [7.285, 6.209, 19.465], [8.354, 2.652, 16.788], [9.696, 4.679, 24.282], [7.737, 2.725, 18.885], [7.946, 4.356, 22.467], [10.043, 1.593, 16.353], [12.598, 9.139, 9.782], [9.924, 8.544, 20.698], [3.499, 5.048, 16.193], [9.858, 3.295, 20.652], [2.366, 0.75, 19.917], [1.919, 1.651, 16.311], [6.352, 8.191, 17.264], [5.044, 2.89, 18.86], [2.808, 9.285, 14.754], [8.967, 7.014, 13.414], [7.493, 2.226, 12.596], [6.011, 0.421, 15.416]]}, "run_times": ["melt and quench of 2 cells with the learned potential PET-MAD, 64 runs (156 atoms): 1,839 to 5,260 s each on 4 vCPUs (AMD EPYC, Intel Xeon).", "r²SCAN relaxation, 122 runs (156 atoms): 89 to 1,435 s each on 16 vCPUs (AMD EPYC, Intel Xeon).", "HSE06 single point, 4 runs (156 atoms): 441 to 870 s each on 16 vCPUs (AMD EPYC, Intel Xeon)."]}